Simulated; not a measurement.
{"title": "the dangling bond of (*Si)₂(*SiH)Si• taking F from XeF₂, on Si(100)-(2×1), with one H on each dimer atom", "sort": "a dangling bond's halogenation", "process": "chemical etching, by neutral molecules or atoms in a vacuum, with no ions, light or solvent", "equation": "(*Si)₂(*SiH)Si• + XeF₂(g) → (*Si)₂(*SiH)SiF + XeF(g)", "notation": "A star marks an atom that is bound to the rest of the solid, a dot a dangling bond, and (g) one molecule or atom in the gas.", "surface": "Si(100)-(2×1), with one H on each dimer atom. On the reacting Si atom, H was taken off, which leaves a dangling bond.", "molecules": ["XeF₂, xenon difluoride"], "series": [{"series": "A dangling bond takes a halogen from a molecule (the surface: Si(100)-(2×1), with one H on each dimer atom; the site: 1; the atom's end groups: none; the atom's bonds to the solid: 3)", "what_changes": "the etchant", "here": "XeF₂"}, {"series": "A dangling bond takes a halogen from a molecule (the etchant: XeF₂; the atom's end groups: none; the atom's bonds to the solid: 3)", "what_changes": "the surface and its site", "here": "Si(100)-(2×1), with one H on each dimer atom; site 1; (*Si)₂(*SiH)Si"}], "method": {"slab": "The slab was cut from the bulk crystal, with 7 atomic layers and an H-capped back. The lowest 2 layers and their H are held. For this record DFT relaxed all but the 32 held atoms of the slab's 79 (Si₅₆H₂₃), in a periodic cell of 10.87 by 10.87 Å at 90° (1.18 nm²) that is 27.5 Å high. The cell's sides and the held atoms' places were set beforehand, with our DFT code, another plane-wave PAW code.", "dft": "Plane-wave PAW DFT in VASP 6.6.1, with a cutoff of 500 eV, a 2×2 mesh of k-points shifted from Γ by 0.5 and 0.5 of a step, Gaussian smearing of 0.01 eV and a dipole correction. Each gas is one molecule in a box, at the same cutoff. The PAW datasets are VASP's F_GW_new, H_GW, Si and Xe_GW, whose projectors are applied in real space on slabs. Structures were converged on r²SCAN+rVV10's own forces, to 0.03 eV/Å unless a doubt says otherwise, by our optimiser, in which a learned potential only chooses the next point. Each energy is then a single point from a fresh start, with its total moment held at a whole number. Where a closed shell on a slab had orbitals that polarise easily, or a narrow gap, a start with opposed moments was tried too, and a triplet if that won, if the gap was narrow or, in r²SCAN+rVV10, if one atom had filled and empty levels close together. A molecule with a small gap was tried at other total moments. Other methods began from r²SCAN+rVV10's moments, and on a slab kept an open shell's total. The lowest state is given, and that search can miss a lower one. The values in HSE06-D3(BJ), rev-vdW-DF2 and RPBE are such single points on r²SCAN+rVV10's structures, and not those methods' own minima or saddles. RPBE has no dispersion term, so can put a state that dispersion binds, as it does a large adsorbed molecule, far too high. Short launches in RPBE start each run, seed its spins, and print the charges of r²SCAN+rVV10's orbitals, which they then hold still. Their energies and forces, of which VASP can warn, aren't used. HSE06's exact exchange is on VASP's coarser grid (PRECFOCK = Fast), which by an estimate puts about 1% of such cases off by 0.02 to 0.05 eV, or over 10% of a small value.", "search": "Paths were searched with the potential PET-MAD (PET-MAD-S 1.6, learned from r²SCAN without spin), with D3(BJ) added. From 1 choice of reacting atoms it relaxed 80 poses with the bonds half made, tried to climb from 4 of them to saddles, and drove the bonds from 10 other starts, and found 10 paths, repeats included. One of the lowest paths was then tried in DFT. A lower path, or another reaction altogether, may exist. Any barrier between the gas and the path's start wasn't searched for in DFT. Beside those counts, a second search from 23 new starts, with another learned potential, offered DFT no further path. The lowest product was also sought by a second search, from new starts.", "clusters": "A value “on a cluster” is the slab's in HSE06-D3(BJ), plus the named method's less HSE06-D3(BJ)'s on H17F2Si10Xe, which is cut from each structure around the reacting atoms, with H on its 14 cut bonds. A gas is its own cluster. Those runs are PySCF's, all-electron and scalar-relativistic (X2C), with density fitting and no counterpoise correction. The functionals are in x2c-TZVPPall with added diffuse functions, and the VV10 and rVV10 terms are evaluated on densities that were converged without them. Whatever the cluster leaves out, such as most of a molecule's binding by dispersion, stays the hybrid's. As a test of the cut, the change from r²SCAN+rVV10 to HSE06-D3(BJ) in the reaction energy differs by 0.06 eV between cluster and slab, or 2% of that value. In six steps of deposition, ωB97M-V's values on a cluster lay a mean 0.07 eV (6%) from its values on the whole slab in our DFT code, mostly binding more, and 0.19 eV (25%) for one adsorption.", "zero_point_terms": "They are harmonic, from the vibrations of 8 atoms at and around the reacting bonds, with all the others held. DFT's are from central differences of 0.03 Å, which soften the turning of an X–H, so that a free H₂'s or HF's reads up to about 200i cm⁻¹. "}, "known_errors": ["For five abstractions of H from silanes and germane by H or Br atoms in the gas, whose measured activation energies are 0.03 to 0.22 eV, r²SCAN+rVV10 and HSE06-D3(BJ) gave no barrier, and CCSD(T) on r²SCAN+rVV10's paths was 67% too low, so all missed our mark. These checks, and any counts of repeated searches, are from calculations in our DFT code, another code. The quickest 26 of 28 steps that were searched afresh in both codes had the same sort of outcome, though in one a search found only a part of the path. Their r²SCAN+rVV10 barriers and other energies differed by a mean 0.018 eV (under 2%), and by at most 0.05 eV but for two reaction energies (0.13 and 0.28 eV), whose searches probably found different products. The other 2 weren't compared.", "In a random 44 steps with a whole barrier, a harder search from another seed moved that by a mean 0.04 eV (3%), and lowered no highest saddle by over 0.05 eV, but in two it found only a barrier 0.3 or 0.5 eV (5 or 48%) higher. Of eight with a partial or stray path, it lowered one by 1.05 eV (75% of those barriers' mean). Of 11 with no barrier, it gave a saddle in one. ", "Energies are electronic ones, extrapolated to no smearing, with no zero-point, thermal or entropy terms and no spin–orbit coupling. They hold for this slab and coverage, and the slab's size wasn't varied for this case."], "doubts": ["Semilocal DFT spreads an unpaired electron too widely, which usually lowers a radical's barriers, and can remove them.", "This is the flat monohydride, whereas a wafer that was last cleaned in HF is rougher and richer in H.", "Some of these results are doubtful; see the notes after them."], "reacting_bonds": {"mechanism_searched": "The reacting Si atom takes F from the molecule, whose rest leaves as a radical.", "site_and_mechanism": "directly", "bonds_to_form": ["Si49–F81"], "bonds_to_break": ["F81–Xe80"]}, "outcome": "No barrier was found along this path. DFT followed it downhill to the reacted state. It starts 0.16 eV below the reactants apart, with the gas's nearest atom 3.0 Å from one of the surface's. The step's largest rise is from the path's end to the products apart.", "values": [{"quantity": "barrier from the path's start to its end", "definition": "No saddle was found, in r²SCAN+rVV10. The other methods didn't test that.", "eV": {"r²SCAN+rVV10": 0.0}}, {"quantity": "largest rise, with further reactions", "definition": "Each method's own largest rise from one state to a later one, between the reactants and the products, among the states that it calculated. In r²SCAN+rVV10 it's from the path's end to the products apart. It isn't that of the equation as written, since other bonds have changed too (in the path's end, Si56–F82 formed, and Si48–Si56 and Xe80–F82 parted).", "eV": {"r²SCAN+rVV10": 3.04, "HSE06-D3(BJ)": 3.06, "rev-vdW-DF2": 2.87, "RPBE": 2.45, "ωB97M-V on a cluster": 3.22}, "agreement": "The slab's 3 methods with dispersion span 0.19 eV, or 6% of r²SCAN+rVV10's value.", "zero_point_term_to_add_eV": {"r²SCAN+rVV10": -0.04}}, {"quantity": "reaction energy", "definition": "The energy of the products apart less that of the reactants apart. It's negative where the step releases energy. The surface after was relaxed from this path's end, and may not be in its lowest form.", "eV": {"r²SCAN+rVV10": -3.27, "HSE06-D3(BJ)": -3.28, "rev-vdW-DF2": -2.98, "RPBE": -2.99, "ωB97M-V on a cluster": -3.53}, "agreement": "The slab's 3 methods with dispersion agree on the sign, and span 0.30 eV, or 9% of r²SCAN+rVV10's value. RPBE, without dispersion, has the same sign as r²SCAN+rVV10.", "zero_point_term_to_add_eV": {"r²SCAN+rVV10": 0.0}}, {"quantity": "reaction energy before anything leaves, with further reactions", "definition": "The energy of the path's end less that of the reactants apart. It isn't that of the equation as written, since other bonds have changed too (in the path's end, Si56–F82 formed, and Si48–Si56 and Xe80–F82 parted).", "eV": {"r²SCAN+rVV10": -6.31, "HSE06-D3(BJ)": -6.34, "rev-vdW-DF2": -5.85, "RPBE": -5.44, "ωB97M-V on a cluster": -6.75}, "agreement": "The slab's 3 methods with dispersion agree on the sign, and span 0.49 eV, or 8% of r²SCAN+rVV10's value. RPBE, without dispersion, has the same sign as r²SCAN+rVV10.", "zero_point_term_to_add_eV": {"r²SCAN+rVV10": 0.03}}, {"quantity": "desorption energy of what leaves, with further reactions", "definition": "The energy of the products apart less that of the path's end. It includes the surface's relaxation afterwards, and no barrier to it was searched for. It isn't that of the equation as written, since other bonds have changed too (in the path's end, Si56–F82 formed, and Si48–Si56 and Xe80–F82 parted).", "eV": {"r²SCAN+rVV10": 3.04, "HSE06-D3(BJ)": 3.06, "rev-vdW-DF2": 2.87, "RPBE": 2.45, "ωB97M-V on a cluster": 3.22}, "agreement": "The slab's 3 methods with dispersion agree on the sign, and span 0.19 eV, or 6% of r²SCAN+rVV10's value. RPBE, without dispersion, has the same sign as r²SCAN+rVV10.", "zero_point_term_to_add_eV": {"r²SCAN+rVV10": -0.04}}], "notes": ["A separate search over sites and conformers found no product of this equation alone that lies more than 0.05 eV below this path's."], "states": {"about": "All of these are r²SCAN+rVV10's, unless a key names another method. An atom's number is its place in the cell, and a bonded neighbour is any atom within about 1.3 times the sum of the covalent radii, which at a saddle can be a mere contact. Energies count from the surface before the step, with any arriving gas far away. Stiff vibrations are the harmonic ones above 1300 cm⁻¹, of the atoms around the reacting bonds alone. An atom's moment is that within its Voronoi cell. A slab's gap and edges are those of the whole thin slab at its k-points, surface states and underside included, so they aren't the material's own. Those points omit Γ, so they can overstate even the slab's gap, and serve only to compare states. Where a molecule has no bound empty level, its LUMO is a state of its box. The dipole is the whole cell's, and is positive where its positive end is on top. Bader's charges are left out where their basins were doubtful, and on a slab with covalent bonds between like atoms, where their signs can mislead. Hirshfeld's are on another scale, and are usually several times smaller. ", "in_order": [{"state": "the surface before the step", "is": "a minimum", "stiff_vibrations_per_cm": [2159], "bonded_neighbours_Å": {"Si49": "Si48 2.34, Si41 2.34, Si52 2.40"}, "hirshfeld_charges_e": {"Si49": 0.01}, "moments_muB": {"cell": 1.0, "Si49": 0.67}, "gap_eV": {"r²SCAN+rVV10": 1.12, "HSE06-D3(BJ)": 1.47}, "band_edges_from_the_vacuum_eV": {"r²SCAN+rVV10": {"highest_filled": -5.1, "lowest_empty": -3.97}, "HSE06-D3(BJ)": {"highest_filled": -5.29, "lowest_empty": -3.82}}, "dipole_e_Å": 0.03}, {"state": "the arriving gas", "is": "a molecule of XeF₂", "lengths_Å": {"F81–Xe80": 2.0}, "bonded_neighbours_Å": {"Xe80": "F82 2.00, F81 2.00", "F81": "Xe80 2.00"}, "hirshfeld_charges_e": {"Xe80": 0.55, "F81": -0.28}, "homo_lumo_gap_eV": {"r²SCAN+rVV10": 4.63, "HSE06-D3(BJ)": 5.95}}, {"state": "the path's start", "is": "no minimum, but the point from which DFT's free relaxation began, as the potential's search placed it", "energy_eV": -0.16, "lengths_Å": {"Si49–F81": 3.28, "F81–Xe80": 2.02}}, {"state": "the path's end", "is": "a minimum", "energy_eV": -6.31, "lengths_Å": {"Si49–F81": 1.61, "F81–Xe80": 3.66}, "stiff_vibrations_per_cm": [2164], "bonded_neighbours_Å": {"Si49": "F81 1.61, Si48 2.34, Si41 2.35, Si52 2.41", "Xe80": "none", "F81": "Si49 1.61"}, "hirshfeld_charges_e": {"Si49": 0.18, "Xe80": 0.07, "F81": -0.2}, "moments_muB": {"cell": 1.0, "Si48": 0.53}, "gap_eV": {"r²SCAN+rVV10": 0.77, "HSE06-D3(BJ)": 1.1}, "dipole_e_Å": -0.2, "other_bonds_since_the_reactants": "Si56–F82 formed, and Si48–Si56 and Xe80–F82 parted"}, {"state": "the surface after the step", "is": "a minimum", "lengths_Å": {"Si49–F81": 1.62}, "stiff_vibrations_per_cm": [2160], "bonded_neighbours_Å": {"Si49": "F81 1.62, Si48 2.35, Si41 2.35, Si52 2.41", "F81": "Si49 1.62"}, "hirshfeld_charges_e": {"Si49": 0.18, "F81": -0.2}, "gap_eV": {"r²SCAN+rVV10": 1.65, "HSE06-D3(BJ)": 2.09}, "band_edges_from_the_vacuum_eV": {"r²SCAN+rVV10": {"highest_filled": -5.44, "lowest_empty": -3.79}, "HSE06-D3(BJ)": {"highest_filled": -5.7, "lowest_empty": -3.61}}, "dipole_e_Å": -0.09}, {"state": "the leaving gas", "is": "a molecule of XeF", "bonded_neighbours_Å": {"Xe80": "F82 2.34"}, "hirshfeld_charges_e": {"Xe80": 0.25}, "moments_muB": {"molecule": 1.0, "F82": 0.61, "Xe80": 0.39}, "homo_lumo_gap_eV": {"r²SCAN+rVV10": 2.29, "HSE06-D3(BJ)": 3.51}}]}, "structures": {"about": "Positions in Å of the reacting groups and the atoms that hold them, with the vacuum along +z. The minima and saddles are r²SCAN+rVV10's. The slab is periodic in its plane, so two bonded atoms may be printed a cell apart.", "the path's start": "Si41 4.15 6.73 13.73; Si48 1.43 4.00 13.73; Si49 3.24 4.91 14.90; Si52 4.94 3.22 14.94; Si56 0.51 2.21 14.94; Xe80 3.62 2.89 19.63; F81 3.17 4.10 18.08; F82 4.06 1.70 21.18", "the path's end": "Si41 4.16 6.72 13.72; Si48 1.48 4.09 13.61; Si49 3.23 4.92 14.91; Si52 4.93 3.22 14.94; Si56 0.37 1.72 15.49; Xe80 2.65 2.50 18.74; F81 2.78 5.32 16.41; F82 -0.20 0.92 16.78"}, "notes_on_the_results": {"doubts": ["By the path's end, Si56–F82 formed, and Si48–Si56 and Xe80–F82 parted too. The equation doesn't show that, and the energies include it."]}, "run_times": ["search for the step's paths with the learned potential PET-MAD and D3(BJ) (82 atoms): 475 s on 16 vCPUs (Intel Xeon).", "starts for a second search with the learned potential PET-MAD and D3(BJ) (82 atoms): 252 s on 8 vCPUs (AMD EPYC).", "searches for saddles and their ends with a learned potential, and not DFT (82 atoms): 185 s on one shared H100.", "search for the lowest product with the learned potential PET-MAD and D3(BJ) (82 atoms): 136 s on 16 vCPUs (AMD EPYC).", "first guesses at the step's saddles with the learned potential PET-MAD and D3(BJ) (82 atoms): 264 s on 16 vCPUs (AMD EPYC).", "relaxations with a learned potential, and not DFT (80 atoms): 14 s on one shared H100.", "checks of the proposed structures with the learned potential PET-MAD and D3(BJ) (82 atoms): 19 s on 8 vCPUs (AMD EPYC).", "single points of a molecule or a capped cluster in HSE06-D3(BJ), ωB97M-V, r²SCAN+rVV10, in a triple-zeta basis, in PySCF, 3 runs (27 to 30 atoms): 300 to 1,446 s each on 16 vCPUs (AMD EPYC, Intel Xeon).", "single points of a molecule or a capped cluster in HSE06-D3(BJ), ωB97M-V, r²SCAN+rVV10, in a triple-zeta basis, in PySCF, 2 runs (2 to 3 atoms): 37 to 39 s each on 8 vCPUs (AMD EPYC, Intel Xeon)."]}